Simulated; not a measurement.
{"formula": "Ag2Al2Te3S", "space_group": "C2", "property": "lattice thermal conductivity", "of": {"temperature_K": 600}, "method": {"name": "the phonons' Boltzmann equation with three-phonon, four-phonon and isotope scattering, and wave-like tunnelling between branches, on forces from r²SCAN+rVV10", "program": "The DFT code, phono3py 4.13 and FourPhonon 1.3, with our own scripts for the force constants", "known_error": "In our tests near 300 K, some in PBEsol, crystals that were too anharmonic for this method or had imaginary modes came out at 0.3 to 4 times the measured value."}, "notes": ["Te and S are ordered here on sites with like surroundings, over which a real sample may mix them at random. The conductivity is the ordered model's. Scattering by disorder is left out, so the disordered alloy's may be several times lower, above all where it mixes unlike masses.", "An element's sites are numbered in the order in which the structure lists them.", "Wavevectors q are in the reciprocal axes of the conventional cell.", "The values leave out spin–orbit coupling.", "The remaining notes are on the crystal's structure and ground state.", "r²SCAN+rVV10 puts Cu's and Ag's filled d levels too high, so such a compound's gap is typically 0.6 to 1.1 eV too narrow, and can close."], "caution": "Some of these results are doubtful; see the notes after them.", "values": {"conductivity_W_per_m_K": null}, "structure": {"cell": {"a": 12.931, "b": 6.252, "c": 6.12, "beta": 116.75}, "sites": [["Ag", "4c", 0.1121, 0, 0.8313], ["Al", "4c", 0.1183, 0.4647, 0.3849], ["Te", "2a", 0, 0.7032, 0], ["Te", "4c", 0.2476, 0.2207, 0.2635], ["S", "2b", 0, 0.2751, 0.5]], "relaxed_in": "r²SCAN+rVV10", "starting_structure": "a calculated one, made by putting other elements into a structure from the Materials Project or the Crystallography Open Database and relaxing it with the learned potential PET-OMat"}, "ground_state": {"method": "r²SCAN+rVV10", "program": "dft", "energy_above_hull_meV_per_atom": 37, "magnetic_order": "none"}, "notes_on_the_results": {"notes": ["The conductivity isn't settled, since in displacements as large as thermal motion's at 600 K the cubic forces are 30.6% of the harmonic ones, and we trust force constants of the lattice at rest only up to 30%. The fitted force constants give no imaginary phonon.", "Its phonons' widths are on average 8.3% of their frequencies, where we trust this perturbation theory only up to 8%. Without four-phonon scattering, whose calculated rates are unsure once they are so high, the mean width would be 4.3%. The solution itself came to 0.48 W/(m K), as a mean over directions. That and the figures below may be far off, and count as no values. In our tests, crystals that were too anharmonic mostly came out at 0.4 to 0.9 times their measured conductivities, but CuI at 4 times. The force constants were fitted to the forces in 178 randomly displaced supercells, with Born charges found by perturbation theory with r²SCAN.", "By direction, the solution came to 0.50 W/(m K) along a, 0.51 along b and 0.48 along c, and its principal values are 0.40, 0.51 and 0.52. The lowest lies 28° from the normal to a and b.", "The heat capacity is 1.47 MJ/(m³ K). In displacements as large as classical thermal motion's, the cubic forces are 31% of the harmonic ones. The strongest bonds set that figure, which says little of a loosely held atom. Over all the modes, most of which carry little heat, the phonons' widths are on average 8.3% of their frequencies, and would be 4.3% without four-phonon scattering. Four-phonon collisions make 38% of the scattering of those that carry the heat.", "Half of the heat is carried by phonons below 22 cm⁻¹, and nine tenths below 109, in a spectrum that reaches 432 and whose widest gap runs from 222 to 288. Half is carried by free paths of over 9.0 nm, in modes that hold 0.51% of the heat capacity. Half is carried by phonons that are faster than 1.5 km/s, and half by those that live longer than 5.9 ps. These medians follow whichever modes still carry the heat, so more scattering can raise them.", "By frequency, in steps of 50 cm⁻¹ from zero, the shares of the heat are 78, 11, 3, 2, 0 and 1%, with 5% above 300. By branch, counted from the lowest at each wavevector, the first 6 carry 29, 31, 9, 5, 6 and 2%, and the other 18 together 18%.", "These are the 8 modes with the largest shares of the heat on this mesh of 1,430 wavevectors, each with its number of equivalent wavevectors, its frequency, speed and lifetime, and their joint share: branch 2 at q = (0, 1/11, 0), ×2, 11 cm⁻¹, 2.1 km/s, 74 ps, 4.5%; branch 2 at q = (0, 1/11, 1/13), ×4, 13 cm⁻¹, 2.3 km/s, 31 ps, 3.9%; branch 1 at q = (0, 0, 1/13), ×2, 7 cm⁻¹, 2.0 km/s, 75 ps, 3.8%; branch 1 at q = (1/5, 1/11, −1/13), ×4, 12 cm⁻¹, 1.8 km/s, 30 ps, 2.3%; branch 2 at q = (1/5, 1/11, −1/13), ×4, 13 cm⁻¹, 1.6 km/s, 35 ps, 2.2%; branch 1 at q = (1/5, 0, −1/13), ×2, 7 cm⁻¹, 1.5 km/s, 65 ps, 2.1%; branch 2 at q = (1/5, 0, −1/13), ×2, 13 cm⁻¹, 2.2 km/s, 28 ps, 2.1%; branch 2 at q = (1/5, 0, 0), ×2, 12 cm⁻¹, 1.9 km/s, 37 ps, 2.0%. The modes nearest Γ also stand for the longer waves that the mesh misses, so their shares, and those of the lowest frequencies, depend on the mesh. The four-phonon rates are sampled at random, so the lifetime and share of a mode that is scattered mostly that way can be far off.", "It would be 56% higher without four-phonon scattering, the same with one isotope of each element, and 1% lower by relaxation times, which treat every collision as resisting the flow. Tunnelling between modes gives 28% of it, or 0.13 W/(m K), which is left out of the shares of the heat above. Our own correction for the longest sound waves, which phono3py's mesh samples poorly, gives 10% of the conductivity. In grains of 100 nm, whose walls scatter every phonon, it is 0.41 W/(m K), or 85% as much. Of the heat in those grains, tunnelling aside, half is carried below 28 cm⁻¹ and nine tenths below 134, and the lowest three branches carry 60%. With the bulk crystal's tunnelling, the conductivity within such a grain is 0.42 W/(m K) along a, 0.43 along b and 0.40 along c. Tunnelling isn't calculated again for the mean values without four-phonon scattering, with one isotope of each element and in grains, but is held at 0.13 W/(m K).", "By the fitted force constants, the lowest optical mode at Γ is 26 cm⁻¹, with 63% of its kinetic energy on Ag and 32% on Te (22% on Te2 and 10% on Te1); and the lowest mode of the waves that double the cell, at the zone-boundary point q = (1, 0, 0), is 27 cm⁻¹, with 61% of its kinetic energy on Ag and 37% on Te (28% on Te2). Under 40 cm⁻¹ the fit can be off by tens of cm⁻¹, and can hide a weak instability.", "At 600 K its phonons are strongly damped. Heat then also shifts their frequencies, which is left out, and can change the value by a third or more.", "A separate calculation of its harmonic spectrum, by frozen waves, found no imaginary mode at its own wavevectors."]}, "run_times": {"this_property": ["Drawing of randomly displaced supercells: 1 s on 4 vCPUs (AMD EPYC).", "r²SCAN+rVV10 single point, 158 runs: from 7 s (24 atoms, 12 k-points) to 33 s (40 atoms, 9 k-points) on 16 vCPUs (AMD EPYC), summing to 34 min.", "r²SCAN+rVV10 single point, 24 runs (24 atoms, 9 k-points): 17 to 26 s each on 4 vCPUs (AMD EPYC), summing to 9.2 min.", "r²SCAN DFPT permittivity and Born charges with their ground state (8 atoms, 72 k-points, further k-points of its own for the field's response): 35 s on 16 vCPUs (AMD EPYC).", "phono3py and FourPhonon, phonon Boltzmann transport with three-phonon scattering and randomly sampled four-phonon processes, after a fit of force constants to given forces (8 atoms, 1,430 three-phonon q-points): 6.6 min on 16 vCPUs (AMD EPYC).", "Together these used 12 vCPU-hours."]}}